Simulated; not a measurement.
{"formula": "Tl2TcCl2F4", "space_group": "C2/m", "property": "band gap", "method": {"name": "HSE06, without phonons or spin–orbit coupling", "program": "dft", "known_error": "In our one test on a magnet of a 4d or 5d metal HSE06's gap was about 2 eV wider than the measured one, and in 44 magnetic insulators of 3d metals it missed by 0.7 eV on average."}, "notes": ["Whether the gap is direct is judged in the zone of the magnetic cell, which is twice as large as the crystal's primitive cell and folds its bands.", "Excitations within a partly filled d shell can absorb light far below this gap.", "Spin–orbit coupling, which is left out, may change this gap.", "The remaining notes are on the crystal's structure and ground state.", "r²SCAN can choose the wrong magnetic order, or give one to a crystal that really has none."], "structure": {"cell": {"a": 11.547, "b": 6.205, "c": 5.188, "beta": 93.29}, "sites": [["Tl", "4i", 0.3609, 0, 0.3304], ["Tc", "2a", 0, 0, 0], ["Cl", "4i", 0.1838, 0, 0.8178], ["F", "8j", 0.0539, 0.2281, 0.2338]], "relaxed_in": "r²SCAN", "starting_structure": "a calculated one from the Alexandria database"}, "values": {"band_gap_eV": 3.44, "gap_type": "indirect", "least_direct_gap_eV": 3.48, "band_gap_with_spin_orbit_eV": null}, "ground_state": {"method": "r²SCAN", "program": "dft", "energy_above_hull_meV_per_atom": 31, "band_gap_eV": 2.26, "band_gap_with_spin_orbit_eV": 2.19, "magnetic_order": "antiferromagnetic"}, "notes_on_the_results": {"notes": ["HSE06 with spin–orbit coupling isn't set up here for magnets. The change that the coupling makes in r²SCAN would leave a gap of 3.37 eV, but what it does to this partly filled shell there needn't hold in HSE06."]}, "run_times": {"this_property": ["HSE06 single point with band energies (18 atoms, 24 k-points, bands at 5 k-points, spin-polarised): 97 s on 16 vCPUs (Intel Xeon)."]}}